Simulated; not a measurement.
{"formula": "InGa3O6", "space_group": "P-1", "property": "point defect", "of": {"defect": "interstitial O"}, "method": {"name": "r²SCAN supercell at one k-point, searched from several starting structures in PBEsol, corrected for its size, and set against HSE06's band edges", "program": "VASP 6.6.1, with our DFT code for the band edges and the permittivity, and pydefect 0.10.1 for the correction", "known_error": "This sort of defect wasn't checked systematically, but donors' levels deeper than 0.1 eV were 0.4 eV from measured ones on average, and anion vacancies' 0.6 eV; formation energies were 0.5 eV off for Schottky and Frenkel pairs, nearly all in halides, and a like calculation of neutral oxygen vacancies was 0.8 eV off."}, "notes": ["Charges from +2 to −2 were calculated, in a supercell of 80 atoms whose images lie 9.7 Å apart. There, at one mean-value k-point, away from Γ, VASP relaxed 17 defect structures with PBEsol, and then, with r²SCAN, the best at each charge that the defect held. A relaxation stops, often at its first step in the second functional, once it is predicted to gain under 4 meV more in the first or 8 meV in the second, and that gain is counted. One that runs out of steps may have up to 50 meV left. The size correction (after Kumagai and Oba) uses a static permittivity of 9.4 to 12.1 by axis.", "Each charge's spin was chosen in PBEsol, at a k-point that splits degenerate levels, so a higher one may be the true one. Only its likeliest places were calculated, so a lower one may have been missed. Only the nearest neighbours are listed, so longer bonds may be left out.", "The remaining notes are on the crystal's structure and ground state.", "The gap in r²SCAN is typically 20 to 30% too narrow, by our tests."], "caution": "Some of these results are doubtful; see the notes after them.", "values": {"stable_charges": null, "transition_levels": null, "formation_energy_with_fermi_level_at_valence_band_top_eV": null, "formation_energy_with_fermi_level_in_mid_gap_eV": null}, "structure": {"cell": {"a": 6.289, "b": 6.498, "c": 6.677, "alpha": 72, "beta": 61.95, "gamma": 75.79}, "sites": [["In", "2i", 0.0768, 0.3118, 0.195], ["Ga", "2i", 0.1081, 0.1729, 0.7089], ["Ga", "2i", 0.4052, 0.8117, 0.2941], ["Ga", "2i", 0.4222, 0.6883, 0.8169], ["O", "2i", 0.0628, 0.6664, 0.0614], ["O", "2i", 0.1295, 0.9665, 0.2635], ["O", "2i", 0.2392, 0.3233, 0.4042], ["O", "2i", 0.3013, 0.6778, 0.6035], ["O", "2i", 0.3683, 0.0101, 0.7688], ["O", "2i", 0.4555, 0.3527, 0.9321]], "relaxed_in": "r²SCAN", "starting_structure": "an ordered model of a disordered alloy, made by putting other elements into a structure from the Materials Project or the Crystallography Open Database and relaxing it with the learned potential PET-OMat"}, "ground_state": {"method": "r²SCAN", "program": "our DFT code", "energy_above_hull_meV_per_atom": 12, "magnetic_order": "none"}, "notes_on_the_results": {"notes": ["The band edges are HSE06's, by our DFT code, 3.8 eV apart. Aligned by the mean electrostatic potential, HSE06's valence-band top lies 0.84 eV below r²SCAN's, and its conduction-band bottom 0.29 eV above r²SCAN's, whose gap is 2.63 eV with the supercell's settings. Unless it is said below, a deep level stays put while those edges move, so its depth changes by that edge's shift.", "The defect's levels aren't settled, since at a charge of −2 a run didn't finish or didn't settle.", "The study goes on without counting those runs of the defect, so none of the numbers below is settled. As the Fermi level rises through the gap, the defect's charge goes from +2 to +1, then 0, then −1, then −2. (+2/+1) lies 0.31 eV above the valence-band top and 3.45 eV below the conduction-band bottom. (+1/0) lies 1.56 eV above the valence-band top and 2.20 eV below the conduction-band bottom. (0/−1) lies 2.66 eV above the valence-band top and 1.10 eV below the conduction-band bottom. (−1/−2) lies 2.83 eV above the valence-band top and 0.93 eV below the conduction-band bottom.", "At a charge of −2, it has 2 Ga at 1.97 Å and 2 In at 2.37 to 2.55 Å, and 2 O atoms have moved 1.0 Å away from it. At a charge of −1, with one unpaired electron and 58% of the atoms' spin on one O, it has 2 Ga at 1.99 to 2.24 Å, 2 O at 2.19 to 2.24 Å and 1 In at 2.24 Å, and one O atom has moved 1.0 Å away from it. At a charge of 0, it has 1 O at 1.54 Å, and one O atom has moved 0.8 Å away from it. At a charge of +1, with one unpaired electron and 54% of the atoms' spin on one O, it has 1 O at 1.38 Å. At a charge of +2, it has 1 O at 1.35 Å.", "Formation energy, not settled: 3.26 eV with the Fermi level in mid-gap (1.39 eV at the valence-band top and 1.23 eV at the conduction-band bottom), under the conditions of growth that favour the defect most, with a chemical potential, counted from the element at 0 K, of −1.10 eV for O, in equilibrium with O₂ gas at 1000 K and 1 bar. Under the conditions that favour it least, it costs 1.99 eV more. These energies put the crystal 12 meV per atom above its competing phases of other formulas, which is within the functional's error, so it is taken as level with them, which narrows the chemical potentials' range or fixes them.", "At a charge of +1 the defect can capture an electron from the conduction-band bottom, which frees 2.20 eV. Its luminescence isn't settled, since its levels aren't, so these numbers are only for information. The atoms then move, by 5.7 amu^½ Å in mass-weighted distance, and give 1.47 eV to phonons, so the emission peaks at 0.73 eV. Of that relaxation, 0.34 eV is the correction for the cell's size, mostly for the ions' polarisation beyond it. The motion and its forces are only those within the cell. By the forces that set off that motion, the phonons' mean energy is 68 meV, and so the Huang–Rhys factor is 22. That makes the band 0.74 eV wide at half its height in the cold, and 0.80 eV at 300 K. The two states' parabolas cross 0.09 eV up, which is the classical barrier to capture without light. Any error in HSE06's gap passes into these energies.", "At a charge of −2 at least one starting structure didn't settle, or rearranged the whole cell, and is left out."]}, "run_times": {"this_property": ["Our DFT code, r²SCAN single point (20 atoms, 48 k-points): 10 s on 4 vCPUs (AMD EPYC).", "Our DFT code, HSE06 single point with band energies (20 atoms, 48 k-points, bands at 3 k-points): 2.9 min on 16 vCPUs (AMD EPYC).", "Our DFT code, r²SCAN single point with band energies (20 atoms, 100 k-points, bands at 4 k-points): 9 s on 16 vCPUs (AMD EPYC).", "Our DFT code, r²SCAN DFPT Γ-point phonons, permittivity and Born charges with their ground state (20 atoms, 80 k-points, 80-point k-mesh for the density and further k-points of its own for the field's response): 2.5 min on 16 vCPUs (AMD EPYC).", "pydefect, finite-size charge corrections, 16 runs: 2 to 3 s each on 4 vCPUs, summing to 39 s.", "Its runs, timed or not, include those on the perfect crystal, and any on an element, but not those behind its hull of competing phases."]}}